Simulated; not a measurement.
{"formula": "CoPtGa2", "space_group": "P4/mmm", "property": "optical response and colour of a metal", "method": {"name": "r²SCAN", "program": "dft", "known_error": "In our tests on 21 metals, its reflectance near 633 nm missed the measured one by 4 percentage points in the median, but by 19 to 28 in copper, TiN and AuAl₂, and in an earlier test by 38 in VN."}, "notes": ["The spectrum is that of independent particles, without local fields or spin–orbit coupling. The free electrons' damping isn't calculated, but taken as 0.1 eV. The transitions between bands are smeared by 0.1 eV, and their lifetimes, which would smooth peaks and dips, are left out.", "A reflectance is a flat surface's at normal incidence, and the colour is that of its mirror reflection in daylight. They and ε are means over polarisations. The film is free-standing and has that mean ε, and the sunlight is AM1.5G. The sphere is far smaller than the wavelength, and a value for a range is a mean over photon energy. The dip is the lowest clear local minimum from 390 to 750 nm, and its place is only rough.", "These are the figures of the magnetic order that is given, and can change much with that order. The plasma energy and colour can be far off if the moments are false.", "The lowest plasmon is taken as the first energy at which ε₁ rises through zero with an ε₂ under 2, or under 5 if that zero is sharp. The strongest peak of energy loss can lie far higher. Over 8 eV ε₁ often grazes zero, so the plasmon can be many eV wide, and another zero could have counted. Its energy hasn't been tested against measurement.", "The remaining notes are on the crystal's structure and ground state.", "r²SCAN puts the magnetic metals Cr, Fe and Co too low in energy beside many of their compounds, so one that has been made can seem unstable, most of all where that element is among its competing phases.", "r²SCAN can give a metal moments that are too large, or that the real one lacks, and can choose the wrong order."], "values": {"unscreened_plasma_energy_of_free_electrons_eV": 6.14, "least_unscreened_plasma_energy_over_polarisations_eV": 5.49, "polarisation_of_plasmon_and_onset": "across c", "lowest_plasmon_eV": 19.47, "interband_onset_eV": null, "reflectance_percent": {"450 nm": 47, "550 nm": 43, "633 nm": 44, "650 nm": 45}, "permittivity_at_633_nm": {"ε1": 1.4, "ε2": 13}, "dip_in_reflectance": {"wavelength_nm": 560, "reflectance_percent": 42}, "interband_ε2": {"0.5 eV": 18, "0.75 eV": 17, "1 eV": 19, "1.25 eV": 16, "1.5 eV": 12, "2 eV": 12, "3 eV": 11, "5 eV": 8.6}, "colour_CIELAB": {"L*": 72, "a*": 1, "b*": -3, "C*": 3}, "sunlight_absorbed_by_an_opaque_piece_percent": 43, "daylight_through_a_10_nm_film_percent": 33, "width_of_hyperbolic_range_eV": 0.0, "absorption_of_a_small_sphere_in_water_um2_per_um3": {"400 to 700 nm": 17, "700 to 1350 nm": 8.0}, "mean_interband_ε2_from_800_to_2500_nm": 17}, "structure": {"cell": {"a": 2.997, "c": 5.911}, "sites": [["Co", "1a", 0, 0, 0], ["Pt", "1b", 0, 0, 0.5], ["Ga", "2h", 0.5, 0.5, 0.2255]], "relaxed_in": "r²SCAN", "starting_structure": "a calculated one from the Alexandria database"}, "ground_state": {"method": "r²SCAN", "program": "dft", "energy_above_hull_meV_per_atom": 119, "magnetic_order": "ferromagnetic"}, "notes_on_the_results": {"notes": ["The free electrons' plasma energy is 6.14 eV (6.4 across c and 5.5 along c). The plasmon is given for light polarised across c, where the crystal conducts best. That polarisation's ε₁ first rises through zero at 1.92 eV, but with an ε₂ of 12 that is too damped to count as a plasmon. The lowest zero that is sharp, or has little loss, is the plasmon at 19.47 eV.", "Up to 8 eV, the mean ε₂ of the transitions between bands has local peaks of 14 at 2.6 eV and 12 at 6.2 eV. For light polarised across c, the ε₂ of the transitions between bands is already over 1 at 0.3 eV, the lowest energy that is looked at, so no onset is given. A clear window, in which it stays under 1 just above the plasmon, is looked for only where the plasmon lies under 5 eV.", "The absorption of a small sphere of it in water has no strong, clear peak between 0.5 and 5 eV, but rises to 39 μm² per μm³ by 5 eV. The sphere's plasmon needs ε₁ near −3.5 and a small ε₂.", "From 6.38 eV to 6.79 eV, ε₁ is negative for one polarisation and positive for another, and that is the widest of several such stretches. But to count as hyperbolic it has to be larger in size than ε₂ in both, and no such range is 0.05 eV wide. Within that stretch it comes nearest at 6.68 eV, where ε is −1.1 + 12i across c and 1.1 + 11i along c."]}, "run_times": {"this_property": ["r²SCAN single point with independent-particle optics (4 atoms, 3,872 k-points, 968-point k-mesh for the optics, 60 bands, k·p interpolation between the k-points, spin-polarised): 66 s on 4 vCPUs (AMD EPYC)."]}}